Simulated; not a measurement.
{"subject": "Diffusion of S along the Σ13 (31-40)[0001] symmetric tilt boundary of Ru (hcp)", "series": ["Solutes and the host's own atoms diffusing along the Σ13 (31-40)[0001] symmetric tilt boundary of Ru (hcp), in which the moving element changes", "Diffusion of S along grain boundaries of Ru (hcp), in which the boundary changes", "Diffusion of S along the Σ13 (31-40)[0001] symmetric tilt boundary of metals, in which the host changes"], "method": "Plane-wave PAW r²SCAN, at a cutoff of 450 eV, with no spin–orbit coupling, zero-point energy, tunnelling or entropy. The periodic cell has 144 sites and one defect, 8.5 Å from its images. Its size is fixed, as are the atoms at its second boundary, 12.0 Å away. The perfect crystal's cell has 96 sites, and meshes that are about as dense. A learned potential proposed the defect's forms and the hops between them, some of several atoms at once, within about 4.5 Å of the boundary. An optimiser of ours then relaxed on r²SCAN's forces the forms that might be lowest, and the forms and saddles of the lowest routes, aiming at 0.03 eV/Å, on 5 k-points and with a Gaussian smearing of 0.25 eV. Those runs had no spin. It passed by those of the host's hops that the potential, corrected by the case's DFT results, put about 0.3 eV or more under their route's top. Hops in which atoms pass from site to site in a ring round the cell were left out. Each relaxed hop was traced from end to end, in steps that move no atom by more than about 1 Å, so a short one may have no points but its ends and its top. No frequencies were calculated. Each energy is a single point on 30 k-points, with a search for lower electronic states, extrapolated from a smearing of 0.15 eV. There the program solves a few k-points and interpolates to the rest, and the search's trials take a coarser mesh. The other methods are such single points on r²SCAN's deciding structures, on 30 k-points, scaled to their own volume of Ru: PBEsol (360 eV, lengths × 0.9954) and RPBE (360 eV, lengths × 1.0116). Lengths, charges and moments are r²SCAN's. A route is a chain of hops that carries S on without end, at least partly along the named direction, and its migration barrier is its highest point over that defect's lowest form. A guest and its vacancy or extra atom travel together, within about half the cell's width, so routes on which they part are left out. Each activation energy counts from the lowest state in its own cell, so where the boundary binds the mover it can have a higher one than the crystal and still carry more. An activation energy adds the cost of forming that defect from the lowest state of S in the same cell, with the host's atoms taken from or given to the perfect crystal.", "known_errors": "In random cases without a gap, a second search, twice as hard and on another potential, changed the easiest direction's value by 0.03 eV on average (2% of the mean value), and by over 0.1 eV in 4 of 32, and the other direction's by 0.02 eV on average (1% of the mean value), and by over 0.1 eV in 3 of 32. In tests, mostly of metals' grain boundaries, a new search in a cell of about twice the area changed the easiest direction's value by 0.15 eV on average (8% of the mean value), and by over 0.1 eV in 7 of 12, and the other direction's by 0.13 eV on average (6% of the mean value), and by over 0.1 eV in 3 of 11. One ordered boundary or interface at 0 K isn't a real one, which is more disordered and has many routes.", "lab_check": "This sort missed its lab check, of activation energies in metals. Differences between guests in one metal were off by 0.41 eV, or 148% of their measured size. Differences between metals' self-diffusion were off by 0.50 eV, or 54% of their measured size. Most guests' measurements are of the triple product, which includes segregation, and were compared with the route's top over the guest in the perfect crystal. The median of three of our higher-energy boundaries stood for a polycrystal. Each was taken in its easiest direction, though a real polycrystal needs the harder ones too.", "clean_boundary": {"method": "r²SCAN", "crystal": "hcp", "sigma": 13, "disorientation_deg": 27.8, "work_of_separation_J_m2": 5.06, "roomiest_hole_radius_A": 1.99, "roomiest_hole_radius_in_the_bulk_A": 1.89, "repeat_in_coincidence_cells": 1, "found_by": "A search of 13,219 trials on interatomic potentials, ranked by the learned PET-MAD, varied the grains' slide, the boundary's number of atoms and its repeat, at the crystal's composition. r²SCAN relaxed the lowest candidates, and this is the lowest of those that ended soundly, or the simplest that ties with it."}, "in_the_perfect_crystal": [{"defect": "S on a site", "searched": {"PET-MAD": {"starts": 5, "forms": 1}, "r²SCAN": {"forms": 1}}, "forms": [{"form": "A", "S": {"neighbours_A": {"Ru": [2.36, 2.36, 2.52, 2.52, 2.56, 2.56, 2.81, 2.81, 2.95]}, "next_atom_beyond_those_A": 2.99, "Voronoi_volume_A3": 13.7, "from_the_nearest_Ru_site_A": 0.48, "Bader_charge_e": -0.56}, "over_the_lowest_form_eV": {"r²SCAN": 0.0}}], "lowest_form_over_the_lowest_state_of_S_here_eV": {"r²SCAN": 0.0, "PBEsol": 0.0, "RPBE": 0.0}}, {"defect": "S in place of Ru, with one Ru vacancy", "searched": {"PET-MAD": {"starts": 40, "forms": 14, "paths": 136}, "r²SCAN": {"forms": 2, "paths": 1, "further_tops_looked_at": 6}}, "forms": [{"form": "A", "S": {"neighbours_A": {"Ru": [2.31, 2.31, 2.31, 2.31]}, "next_atom_beyond_those_A": 3.04, "Voronoi_volume_A3": 16.5, "from_the_nearest_Ru_site_A": 1.32, "Bader_charge_e": -0.5}, "emptiest_Ru_site_before_it_was_emptied": {"neighbours_A": {"Ru": [2.64, 2.64, 2.64, 2.64, 2.64, 2.64, 2.7, 2.7, 2.7, 2.7, 2.7, 2.7]}, "next_atom_beyond_those_A": 3.78, "Voronoi_volume_A3": 13.5}, "nearest_atom_to_that_site_now_A": 1.32, "S_to_that_A": 1.32, "over_the_lowest_form_eV": {"r²SCAN": 0.0}}, {"form": "B", "S": {"neighbours_A": {"Ru": [2.24, 2.27, 2.27, 2.59, 2.89, 2.89, 2.9, 2.9]}, "next_atom_beyond_those_A": 3.5, "Voronoi_volume_A3": 16.3, "from_the_nearest_Ru_site_A": 1.36, "Bader_charge_e": -0.49}, "emptiest_Ru_site_before_it_was_emptied": {"neighbours_A": {"Ru": [2.64, 2.64, 2.64, 2.64, 2.64, 2.64, 2.7, 2.7, 2.7, 2.7, 2.7, 2.7]}, "next_atom_beyond_those_A": 3.78, "Voronoi_volume_A3": 13.5}, "nearest_atom_to_that_site_now_A": 1.36, "S_to_that_A": 1.36, "over_the_lowest_form_eV": {"r²SCAN": 0.03}}], "lowest_form_over_the_lowest_state_of_S_here_eV": {"r²SCAN": 1.75, "PBEsol": 2.05, "RPBE": 1.69}, "main_hops": [{"hop": 1, "between_forms": ["A", "B"], "atoms_that_move_A": [["Ru", 2.58], ["S", 1.38]], "S_at_the_top": {"neighbours_A": {"Ru": [2.24, 2.34, 2.37, 2.37, 2.38]}, "next_atom_beyond_those_A": 2.7, "Voronoi_volume_A3": 12.3, "Bader_charge_e": -0.58}, "top_over_its_two_ends_eV": {"r²SCAN": [1.63, 1.6]}, "top_over_the_lowest_form_eV": {"r²SCAN": 1.63}}], "lowest_route_in_any_direction": {"hops_in_a_repeat": 4, "repeat_A": 4.26, "highest_hop": 1, "migration_barrier_eV": {"r²SCAN": 1.63, "PBEsol": 1.6, "RPBE": 1.5}}}, {"defect": "S as an interstitial, or on a site beside an interstitial Ru atom", "searched": {"PET-MAD": {"starts": 57, "forms": 5, "paths": 52}, "r²SCAN": {"forms": 2, "paths": 1}}, "forms": [{"form": "A", "S": {"neighbours_A": {"Ru": [2.12, 2.12, 2.13, 2.13, 2.13, 2.13]}, "next_atom_beyond_those_A": 3.34, "Voronoi_volume_A3": 9.6, "from_the_nearest_Ru_site_A": 1.89, "Bader_charge_e": -0.52}, "over_the_lowest_form_eV": {"r²SCAN": 0.0}}, {"form": "B", "S": {"neighbours_A": {"Ru": [2.03, 2.06, 2.06, 2.07]}, "next_atom_beyond_those_A": 2.79, "Voronoi_volume_A3": 11.5, "from_the_nearest_Ru_site_A": 1.49, "Bader_charge_e": -0.34}, "over_the_lowest_form_eV": {"r²SCAN": 0.59}}], "lowest_form_over_the_lowest_state_of_S_here_eV": {"r²SCAN": 2.09, "PBEsol": 2.24, "RPBE": 1.91}, "main_hops": [{"hop": 1, "between_forms": ["A", "B"], "atoms_that_move_A": [["S", 1.62]], "S_at_the_top": {"neighbours_A": {"Ru": [2.02, 2.02, 2.03]}, "next_atom_beyond_those_A": 2.31, "Voronoi_volume_A3": 10.7, "Bader_charge_e": -0.44}, "top_over_its_two_ends_eV": {"r²SCAN": [0.9, 0.31]}, "top_over_the_lowest_form_eV": {"r²SCAN": 0.9}}], "lowest_route_in_any_direction": {"hops_in_a_repeat": 2, "repeat_A": 2.7, "highest_hop": 1, "migration_barrier_eV": {"r²SCAN": 0.9, "PBEsol": 0.99, "RPBE": 0.86}}}], "at_the_boundary": [{"defect": "S on a site", "searched": {"PET-MAD": {"starts": 29, "forms": 13}, "r²SCAN": {"forms": 2}}, "forms": [{"form": "A", "S": {"height_A": 0.68, "neighbours_A": {"Ru": [2.35, 2.4, 2.48, 2.49, 2.5, 2.54, 2.62, 2.63, 2.7]}, "next_atom_beyond_those_A": 3.45, "Voronoi_volume_A3": 13.1, "from_the_nearest_Ru_site_A": 0.32, "Bader_charge_e": -0.65}, "over_the_lowest_form_eV": {"r²SCAN": 0.0}}], "lowest_form_over_the_lowest_state_of_S_here_eV": {"r²SCAN": 0.0, "PBEsol": 0.0, "RPBE": 0.0}}, {"defect": "S in place of Ru, with one Ru vacancy", "searched": {"PET-MAD": {"starts": 292, "forms": 295, "paths": 801}, "r²SCAN": {"forms": 12, "paths": 12, "further_tops_looked_at": 39}}, "forms": [{"form": "A", "S": {"height_A": 0.69, "neighbours_A": {"Ru": [2.31, 2.39, 2.41, 2.49, 2.49, 2.5, 2.6, 2.61, 2.7]}, "next_atom_beyond_those_A": 3.43, "Voronoi_volume_A3": 12.7, "from_the_nearest_Ru_site_A": 0.28, "Bader_charge_e": -0.64}, "emptiest_Ru_site_before_it_was_emptied": {"height_A": 0.56, "neighbours_A": {"Ru": [2.4, 2.46, 2.55, 2.61, 2.61, 2.64, 2.64, 2.64, 2.83, 3.13, 3.13]}, "next_atom_beyond_those_A": 3.53, "Voronoi_volume_A3": 13.9}, "nearest_atom_to_that_site_now_A": 2.16, "S_to_that_A": 4.27, "over_the_lowest_form_eV": {"r²SCAN": 0.0}}, {"form": "B", "S": {"height_A": 0.72, "neighbours_A": {"Ru": [2.33, 2.4, 2.41, 2.48, 2.49, 2.49, 2.66, 2.67, 2.91]}, "next_atom_beyond_those_A": 3.36, "Voronoi_volume_A3": 13.1, "from_the_nearest_Ru_site_A": 0.23, "Bader_charge_e": -0.63}, "emptiest_Ru_site_before_it_was_emptied": {"height_A": 0.56, "neighbours_A": {"Ru": [2.4, 2.46, 2.55, 2.61, 2.61, 2.64, 2.64, 2.64, 2.83, 3.13, 3.13]}, "next_atom_beyond_those_A": 3.53, "Voronoi_volume_A3": 13.9}, "nearest_atom_to_that_site_now_A": 2.13, "S_to_that_A": 4.88, "over_the_lowest_form_eV": {"r²SCAN": 0.26}}, {"form": "C", "S": {"height_A": 0.67, "neighbours_A": {"Ru": [2.3, 2.35, 2.48, 2.48, 2.48, 2.6, 2.67, 2.67, 2.69]}, "next_atom_beyond_those_A": 3.45, "Voronoi_volume_A3": 13.0, "from_the_nearest_Ru_site_A": 0.38, "Bader_charge_e": -0.63}, "emptiest_Ru_site_before_it_was_emptied": {"height_A": 0.56, "neighbours_A": {"Ru": [2.4, 2.46, 2.55, 2.61, 2.61, 2.64, 2.64, 2.64, 2.83, 3.13, 3.13]}, "next_atom_beyond_those_A": 3.53, "Voronoi_volume_A3": 13.9}, "nearest_atom_to_that_site_now_A": 2.14, "S_to_that_A": 5.38, "over_the_lowest_form_eV": {"r²SCAN": 0.31}}, {"form": "D", "S": {"height_A": 0.43, "neighbours_A": {"Ru": [2.27, 2.39, 2.4, 2.46, 2.53, 2.74]}, "next_atom_beyond_those_A": 2.93, "Voronoi_volume_A3": 14.4, "from_the_nearest_Ru_site_A": 0.54, "Bader_charge_e": -0.6}, "emptiest_Ru_site_before_it_was_emptied": {"height_A": 0.56, "neighbours_A": {"Ru": [2.4, 2.46, 2.55, 2.61, 2.61, 2.64, 2.64, 2.64, 2.83, 3.13, 3.13]}, "next_atom_beyond_those_A": 3.53, "Voronoi_volume_A3": 13.9}, "nearest_atom_to_that_site_now_A": 2.12, "S_to_that_A": 2.56, "over_the_lowest_form_eV": {"r²SCAN": 0.9}}, {"form": "E", "S": {"height_A": 0.07, "neighbours_A": {"Ru": [2.29, 2.34, 2.39, 2.39, 2.59, 2.61, 2.61]}, "next_atom_beyond_those_A": 2.97, "Voronoi_volume_A3": 13.5, "from_the_nearest_Ru_site_A": 0.85, "Bader_charge_e": -0.57}, "emptiest_Ru_site_before_it_was_emptied": {"height_A": 0.56, "neighbours_A": {"Ru": [2.4, 2.46, 2.55, 2.61, 2.61, 2.64, 2.64, 2.64, 2.83, 3.13, 3.13]}, "next_atom_beyond_those_A": 3.53, "Voronoi_volume_A3": 13.9}, "nearest_atom_to_that_site_now_A": 2.18, "S_to_that_A": 5.07, "over_the_lowest_form_eV": {"r²SCAN": 1.15}}, {"form": "F", "S": {"height_A": 0.88, "neighbours_A": {"Ru": [2.23, 2.24, 2.29, 2.33, 2.34]}, "next_atom_beyond_those_A": 2.85, "Voronoi_volume_A3": 12.9, "from_the_nearest_Ru_site_A": 1.13, "Bader_charge_e": -0.54}, "emptiest_Ru_site_before_it_was_emptied": {"height_A": 0.56, "neighbours_A": {"Ru": [2.4, 2.46, 2.55, 2.61, 2.61, 2.64, 2.64, 2.64, 2.83, 3.13, 3.13]}, "next_atom_beyond_those_A": 3.53, "Voronoi_volume_A3": 13.9}, "nearest_atom_to_that_site_now_A": 1.6, "S_to_that_A": 3.6, "host_atoms_well_off_their_sites": 3, "over_the_lowest_form_eV": {"r²SCAN": 1.58}}, {"form": "G", "S": {"height_A": 0.98, "neighbours_A": {"Ru": [2.31, 2.34, 2.34, 2.35, 2.48]}, "next_atom_beyond_those_A": 2.74, "Voronoi_volume_A3": 13.3, "from_the_nearest_Ru_site_A": 0.32, "Bader_charge_e": -0.57}, "emptiest_Ru_site_before_it_was_emptied": {"height_A": 0.56, "neighbours_A": {"Ru": [2.4, 2.46, 2.55, 2.61, 2.61, 2.64, 2.64, 2.64, 2.83, 3.13, 3.13]}, "next_atom_beyond_those_A": 3.53, "Voronoi_volume_A3": 13.9}, "nearest_atom_to_that_site_now_A": 2.08, "S_to_that_A": 4.54, "over_the_lowest_form_eV": {"r²SCAN": 1.66}}], "lowest_form_over_the_lowest_state_of_S_here_eV": {"r²SCAN": 1.11, "PBEsol": 1.21, "RPBE": 1.06}, "main_hops": [{"hop": 1, "between_forms": ["A", "A"], "atoms_that_move_A": [["S", 4.26]], "S_at_the_top": {"height_A": 0.67, "neighbours_A": {"Ru": [2.16, 2.19, 2.2, 2.31, 2.4, 2.41]}, "next_atom_beyond_those_A": 2.91, "Voronoi_volume_A3": 12.3, "Bader_charge_e": -0.57}, "top_over_its_two_ends_eV": {"r²SCAN": [0.87, 0.87]}, "top_over_the_lowest_form_eV": {"r²SCAN": 0.87}}, {"hop": 2, "between_forms": ["B", "A"], "atoms_that_move_A": [["Ru", 2.67], ["Ru", 2.19]], "Ru_at_the_top": {"height_A": 0.41, "neighbours_A": {"Ru": [2.39, 2.42, 2.46, 2.46, 2.68, 2.69, 2.73, 2.88]}, "next_atom_beyond_those_A": 3.07, "Voronoi_volume_A3": 14.5, "Bader_charge_e": -0.01, "moment_muB": 0.44}, "top_over_its_two_ends_eV": {"r²SCAN": [1.1, 1.36]}, "top_over_the_lowest_form_eV": {"r²SCAN": 1.36}}, {"hop": 3, "between_forms": ["B", "C"], "atoms_that_move_A": [["Ru", 2.57], ["Ru", 2.54]], "Ru_at_the_top": {"height_A": 1.21, "neighbours_A": {"Ru": [2.4, 2.45, 2.52, 2.57, 2.64, 2.73, 2.93]}, "next_atom_beyond_those_A": 3.05, "Voronoi_volume_A3": 16.0, "Bader_charge_e": 0.04}, "top_over_its_two_ends_eV": {"r²SCAN": [1.14, 1.09]}, "top_over_the_lowest_form_eV": {"r²SCAN": 1.4}}, {"hop": 4, "between_forms": ["F", "E"], "atoms_that_move_A": [["S", 1.57], ["Ru", 1.43], ["Ru", 1.15], ["Ru", 1.12]], "S_at_the_top": {"height_A": 0.46, "neighbours_A": {"Ru": [2.19, 2.2, 2.25, 2.26]}, "next_atom_beyond_those_A": 2.73, "Voronoi_volume_A3": 12.9, "Bader_charge_e": -0.51}, "top_over_its_two_ends_eV": {"r²SCAN": [0.12, 0.55]}, "top_over_the_lowest_form_eV": {"r²SCAN": 1.7}}, {"hop": 5, "between_forms": ["F", "one that isn't listed"], "atoms_that_move_A": [["Ru", 1.21], ["Ru", 1.16]], "Ru_at_the_top": {"height_A": 0.34, "neighbours_A": {"S": [2.31], "Ru": [2.48, 2.56, 2.56, 2.62, 2.7, 2.8, 2.85, 2.93]}, "next_atom_beyond_those_A": 3.28, "Voronoi_volume_A3": 14.7, "Bader_charge_e": 0.08}, "top_over_the_lowest_form_eV": {"r²SCAN": 1.73}}, {"hop": 6, "between_forms": ["D", "G"], "atoms_that_move_A": [["Ru", 2.5], ["Ru", 2.13]], "Ru_at_the_top": {"height_A": 0.19, "neighbours_A": {"S": [2.24], "Ru": [2.41, 2.5, 2.53, 2.66, 2.69]}, "next_atom_beyond_those_A": 2.93, "Voronoi_volume_A3": 15.0, "Bader_charge_e": 0.09}, "top_over_its_two_ends_eV": {"r²SCAN": [0.87, 0.11]}, "top_over_the_lowest_form_eV": {"r²SCAN": 1.77}}], "lowest_route_along_[0001]": {"hops_in_a_repeat": 5, "repeat_A": {"[0001]": 4.26, "[5-720]": 0.0}, "highest_hop": 3, "migration_barrier_eV": {"r²SCAN": 1.4, "PBEsol": 1.44, "RPBE": 1.28}}, "lowest_route_along_[5-720]": {"hops_in_a_repeat": 16, "repeat_A": {"[0001]": 0.0, "[5-720]": 9.75}, "highest_hop": 6, "migration_barrier_eV": {"r²SCAN": 1.77, "PBEsol": 1.91, "RPBE": 1.6}}}, {"defect": "S as an interstitial, or on a site beside an interstitial Ru atom", "searched": {"PET-MAD": {"starts": 180, "forms": 68, "paths": 451}, "r²SCAN": {"forms": 6, "paths": 6, "further_tops_looked_at": 17}}, "forms": [{"form": "A", "S": {"height_A": 0.66, "neighbours_A": {"Ru": [2.14, 2.21, 2.23, 2.26, 2.27, 2.48]}, "next_atom_beyond_those_A": 2.9, "Voronoi_volume_A3": 11.1, "from_the_nearest_Ru_site_A": 1.82, "Bader_charge_e": -0.56}, "over_the_lowest_form_eV": {"r²SCAN": 0.0}}, {"form": "B", "S": {"height_A": 1.94, "neighbours_A": {"Ru": [2.14, 2.22, 2.22, 2.29, 2.3]}, "next_atom_beyond_those_A": 2.82, "Voronoi_volume_A3": 12.1, "from_the_nearest_Ru_site_A": 1.07, "Bader_charge_e": -0.55}, "Ru_atom_farthest_off_a_site": {"height_A": 0.07, "neighbours_A": {"S": [2.14], "Ru": [2.49, 2.54, 2.58, 2.6, 2.68, 2.71, 2.76, 2.8, 2.89]}, "next_atom_beyond_those_A": 3.25, "Voronoi_volume_A3": 13.4, "from_the_nearest_Ru_site_A": 1.13}, "S_to_that_A": 2.14, "host_atoms_well_off_their_sites": 1, "over_the_lowest_form_eV": {"r²SCAN": 0.23}}, {"form": "C", "S": {"height_A": 0.7, "neighbours_A": {"Ru": [2.14, 2.15, 2.18, 2.22, 2.38]}, "next_atom_beyond_those_A": 2.91, "Voronoi_volume_A3": 12.4, "from_the_nearest_Ru_site_A": 1.45, "Bader_charge_e": -0.5}, "over_the_lowest_form_eV": {"r²SCAN": 0.53}}, {"form": "D", "S": {"height_A": 1.75, "neighbours_A": {"Ru": [2.18, 2.19, 2.22, 2.22]}, "next_atom_beyond_those_A": 2.46, "Voronoi_volume_A3": 11.5, "from_the_nearest_Ru_site_A": 1.28, "Bader_charge_e": -0.55}, "host_atoms_well_off_their_sites": 2, "over_the_lowest_form_eV": {"r²SCAN": 1.78}}], "lowest_form_over_the_lowest_state_of_S_here_eV": {"r²SCAN": 0.44, "PBEsol": 0.46, "RPBE": 0.34}, "main_hops": [{"hop": 1, "between_forms": ["C", "B"], "atoms_that_move_A": [["S", 1.58], ["Ru", 0.94]], "S_at_the_top": {"height_A": 0.9, "neighbours_A": {"Ru": [2.07, 2.11, 2.2]}, "next_atom_beyond_those_A": 2.43, "Voronoi_volume_A3": 12.5, "Bader_charge_e": -0.53}, "top_over_its_two_ends_eV": {"r²SCAN": [0.62, 0.93]}, "top_over_the_lowest_form_eV": {"r²SCAN": 1.15}}, {"hop": 2, "between_forms": ["C", "C"], "atoms_that_move_A": [["S", 1.42]], "S_at_the_top": {"height_A": 0.69, "neighbours_A": {"Ru": [2.08, 2.09, 2.18, 2.34, 2.35, 2.36]}, "next_atom_beyond_those_A": 2.97, "Voronoi_volume_A3": 11.2, "Bader_charge_e": -0.56}, "top_over_its_two_ends_eV": {"r²SCAN": [0.71, 0.71]}, "top_over_the_lowest_form_eV": {"r²SCAN": 1.25}}, {"hop": 3, "between_forms": ["B", "D"], "atoms_that_move_A": [["S", 2.92], ["Ru", 1.07], ["Ru", 1.01], ["Ru", 0.95]], "S_at_the_top": {"height_A": 1.73, "neighbours_A": {"Ru": [2.19, 2.2, 2.23, 2.36, 2.4]}, "next_atom_beyond_those_A": 2.65, "Voronoi_volume_A3": 12.1, "Bader_charge_e": -0.56}, "top_over_its_two_ends_eV": {"r²SCAN": [1.85, 0.29]}, "top_over_the_lowest_form_eV": {"r²SCAN": 2.07}}], "lowest_route_along_[0001]": {"hops_in_a_repeat": 4, "repeat_A": {"[0001]": 4.26, "[5-720]": 0.0}, "highest_hop": 2, "migration_barrier_eV": {"r²SCAN": 1.25, "PBEsol": 1.39, "RPBE": 1.17}}, "lowest_route_along_[5-720]": {"hops_in_a_repeat": 10, "repeat_A": {"[0001]": 0.0, "[5-720]": 9.75}, "highest_hop": 3, "migration_barrier_eV": {"r²SCAN": 2.07, "PBEsol": 2.29, "RPBE": 1.98}}}], "result": {"in the perfect crystal": {"carried_in_r²SCAN_by": "S as an interstitial, or on a site beside an interstitial Ru atom", "activation_energy_eV": {"r²SCAN": 2.99, "PBEsol": 3.23, "RPBE": 2.76}}, "along [0001]": {"carried_in_r²SCAN_by": "S as an interstitial, or on a site beside an interstitial Ru atom", "activation_energy_eV": {"r²SCAN": 1.69, "PBEsol": 1.85, "RPBE": 1.51}}, "along [5-720]": {"carried_in_r²SCAN_by": "S as an interstitial, or on a site beside an interstitial Ru atom", "activation_energy_eV": {"r²SCAN": 2.51, "PBEsol": 2.75, "RPBE": 2.31}}, "segregation_energy_eV_negative_if_bound": {"r²SCAN": -2.41, "PBEsol": -2.47, "RPBE": -2.18}, "easiest_top_over_the_lowest_state_in_the_perfect_crystal_eV": {"r²SCAN": -0.72, "PBEsol": -0.62, "RPBE": -0.67}, "easiest_direction_less_the_perfect_crystal_eV": {"r²SCAN": -1.3, "PBEsol": -1.39, "RPBE": -1.25}, "agreement": "The methods agree on the sign. In r²SCAN, PBEsol and RPBE the activation energy is lower along the boundary. They span 0.14 eV, or 10% of the largest.", "with_the_segregation_energy_counted": {"about": "That difference plus the segregation energy is the change in the activation energy of the flux of S, while it's dilute and in equilibrium with the perfect crystal. A strongly bound one soon fills its sites, and then gains less.", "easiest_direction_less_the_perfect_crystal_eV": {"r²SCAN": -3.71, "PBEsol": -3.85, "RPBE": -3.43}, "agreement": "The methods agree on the sign. In r²SCAN, PBEsol and RPBE that flux has a lower activation energy along the boundary. They span 0.42 eV, or 11% of the largest."}, "log10_rates": {"about": "The common logarithm of (kT/h) exp(−E/kT), per second, with that activation energy as E. The prefactor is assumed, and entropies and correlation are left out, so it may be off by a few powers of ten.", "at_100_C": {"easiest direction": {"r²SCAN": -9.9, "PBEsol": -12.1, "RPBE": -7.5, "spread": 4.6}, "perfect crystal": {"r²SCAN": -27.5, "PBEsol": -30.7, "RPBE": -24.4, "spread": 6.3}}, "at_400_C": {"easiest direction": {"r²SCAN": 0.5, "PBEsol": -0.7, "RPBE": 1.8, "spread": 2.5}, "perfect crystal": {"r²SCAN": -9.2, "PBEsol": -11.0, "RPBE": -7.5, "spread": 3.5}}}}, "structures": {"of": "S as an interstitial, or on a site beside an interstitial Ru atom, at the boundary, relaxed in r²SCAN", "cell_A": [[8.5247, 0.0, 0.0], [4.2623, 9.7498, 0.0], [0.0, 0.0, 23.9904]], "boundary_at_z_A": 12.0, "symbols": "Ru Ru Ru Ru Ru Ru Ru Ru Ru Ru Ru Ru Ru Ru Ru Ru Ru Ru Ru Ru Ru Ru Ru Ru Ru Ru Ru Ru Ru Ru Ru Ru Ru Ru Ru Ru Ru Ru Ru Ru Ru Ru Ru Ru Ru Ru Ru Ru Ru Ru Ru Ru Ru Ru Ru Ru Ru Ru Ru Ru Ru Ru Ru Ru Ru Ru Ru Ru Ru Ru Ru Ru Ru Ru Ru Ru Ru Ru Ru Ru Ru Ru Ru Ru Ru Ru Ru Ru Ru Ru Ru Ru Ru Ru Ru Ru Ru Ru Ru Ru Ru Ru Ru Ru Ru Ru Ru Ru Ru Ru Ru Ru Ru Ru Ru Ru Ru Ru Ru Ru Ru Ru Ru Ru Ru Ru Ru Ru Ru Ru Ru Ru Ru Ru Ru Ru Ru Ru Ru Ru Ru Ru Ru Ru S", "lowest_form_A": [[3.2, 2.25, 0.56], [1.07, 8.08, 0.67], [3.2, 9.56, 0.87], [1.07, 5.43, 0.98], [3.2, 6.9, 1.82], [1.07, 2.8, 1.96], [1.07, 7.67, 22.03], [3.2, 2.03, 22.17], [1.07, 0.56, 23.01], [3.2, 4.69, 23.12], [1.07, 3.2, 23.32], [3.2, 7.13, 23.43], [7.46, 2.25, 0.56], [5.33, 8.08, 0.67], [7.46, 9.56, 0.87], [5.33, 5.43, 0.98], [7.46, 6.9, 1.82], [5.33, 2.8, 1.96], [5.33, 7.67, 22.03], [7.46, 2.03, 22.17], [5.33, 0.56, 23.01], [7.46, 4.69, 23.12], [5.33, 3.2, 23.32], [7.46, 7.13, 23.43], [3.2, 4.31, 2.2], [1.07, 0.19, 2.47], [3.2, 1.62, 3.02], [1.07, 7.27, 3.22], [3.2, 8.79, 3.56], [1.07, 4.67, 3.73], [3.2, 6.14, 4.3], [1.07, 2.03, 4.51], [3.2, 3.54, 4.84], [1.07, 9.17, 5.06], [3.2, 0.9, 5.6], [1.07, 6.53, 5.79], [3.2, 8.04, 6.15], [1.07, 3.92, 6.35], [3.21, 5.41, 6.85], [1.07, 1.29, 7.1], [3.2, 2.79, 7.44], [1.08, 8.41, 7.64], [3.2, 0.12, 8.16], [1.06, 5.79, 8.38], [3.21, 7.28, 8.73], [1.06, 3.2, 8.94], [3.18, 4.72, 9.42], [1.07, 0.49, 9.71], [3.16, 1.95, 9.97], [1.09, 7.68, 10.16], [3.2, 9.16, 10.96], [1.1, 5.04, 11.19], [3.2, 6.59, 11.35], [0.98, 2.54, 11.4], [1.09, 7.53, 12.58], [3.16, 1.67, 12.7], [1.07, 0.17, 12.91], [3.11, 4.47, 13.25], [1.04, 2.87, 13.82], [3.2, 6.98, 14.02], [1.01, 5.49, 14.3], [3.2, 9.58, 14.52], [1.06, 8.13, 15.08], [3.19, 2.5, 15.25], [1.06, 0.99, 15.6], [3.2, 5.11, 15.84], [1.06, 3.62, 16.34], [3.19, 7.72, 16.56], [1.05, 6.22, 16.9], [3.19, 0.58, 17.1], [1.06, 8.85, 17.64], [3.19, 3.21, 17.84], [1.06, 1.7, 18.19], [3.19, 5.83, 18.41], [1.06, 4.33, 18.93], [3.19, 8.45, 19.15], [1.06, 6.95, 19.48], [3.19, 1.29, 19.68], [1.06, 9.57, 20.26], [3.2, 3.93, 20.43], [1.06, 2.42, 20.76], [3.2, 6.52, 20.96], [1.06, 5.08, 21.52], [3.2, 9.19, 21.79], [7.46, 4.31, 2.21], [5.33, 0.19, 2.47], [7.46, 1.62, 3.03], [5.33, 7.27, 3.22], [7.46, 8.78, 3.57], [5.33, 4.67, 3.73], [7.46, 6.13, 4.3], [5.33, 2.03, 4.51], [7.46, 3.54, 4.85], [5.33, 9.17, 5.06], [7.46, 0.9, 5.6], [5.34, 6.53, 5.79], [7.47, 8.03, 6.16], [5.33, 3.92, 6.36], [7.47, 5.4, 6.89], [5.33, 1.28, 7.1], [7.47, 2.79, 7.45], [5.33, 8.42, 7.65], [7.48, 0.14, 8.19], [5.35, 5.79, 8.39], [7.47, 7.29, 8.75], [5.37, 3.19, 8.95], [7.48, 4.65, 9.5], [5.34, 0.47, 9.67], [7.49, 2.0, 9.97], [5.34, 7.67, 10.17], [7.46, 9.15, 10.98], [5.42, 5.08, 11.11], [7.54, 6.54, 11.34], [5.41, 2.33, 11.38], [5.35, 7.5, 12.56], [7.49, 1.66, 12.7], [5.32, 0.19, 12.93], [7.46, 4.35, 13.02], [5.34, 2.87, 13.8], [7.46, 6.99, 13.98], [5.34, 5.47, 14.29], [7.45, 9.58, 14.52], [5.33, 8.14, 15.06], [7.45, 2.49, 15.24], [5.32, 0.99, 15.59], [7.45, 5.09, 15.79], [5.32, 3.61, 16.34], [7.45, 7.72, 16.55], [5.33, 6.22, 16.89], [7.45, 0.58, 17.09], [5.32, 8.85, 17.64], [7.45, 3.21, 17.83], [5.32, 1.7, 18.19], [7.45, 5.82, 18.4], [5.32, 4.33, 18.93], [7.46, 8.45, 19.15], [5.33, 6.95, 19.48], [7.46, 1.29, 19.68], [5.33, 9.57, 20.26], [7.46, 3.93, 20.43], [5.33, 2.42, 20.76], [7.46, 6.52, 20.96], [5.33, 5.08, 21.52], [7.46, 9.19, 21.78], [3.65, 3.67, 11.34]], "top_of_the_easiest_route_A": [[3.2, 2.25, 0.56], [1.07, 8.08, 0.67], [3.2, 9.56, 0.87], [1.07, 5.43, 0.98], [3.2, 6.9, 1.82], [1.07, 2.8, 1.96], [1.07, 7.67, 22.03], [3.2, 2.03, 22.17], [1.07, 0.56, 23.01], [3.2, 4.69, 23.12], [1.07, 3.2, 23.32], [3.2, 7.13, 23.43], [7.46, 2.25, 0.56], [5.33, 8.08, 0.67], [7.46, 9.56, 0.87], [5.33, 5.43, 0.98], [7.46, 6.9, 1.82], [5.33, 2.8, 1.96], [5.33, 7.67, 22.03], [7.46, 2.03, 22.17], [5.33, 0.56, 23.01], [7.46, 4.69, 23.12], [5.33, 3.2, 23.32], [7.46, 7.13, 23.43], [3.2, 4.31, 2.21], [1.07, 0.18, 2.47], [3.2, 1.62, 3.02], [1.07, 7.26, 3.21], [3.2, 8.78, 3.56], [1.07, 4.67, 3.73], [3.2, 6.13, 4.3], [1.07, 2.02, 4.5], [3.2, 3.53, 4.84], [1.07, 9.17, 5.05], [3.19, 0.89, 5.58], [1.07, 6.52, 5.79], [3.2, 8.03, 6.15], [1.07, 3.92, 6.34], [3.21, 5.4, 6.88], [1.07, 1.28, 7.09], [3.2, 2.78, 7.43], [1.07, 8.43, 7.62], [3.18, 0.16, 8.14], [1.07, 5.72, 8.32], [3.2, 7.27, 8.71], [1.07, 3.17, 8.93], [3.2, 4.62, 9.47], [1.07, 0.48, 9.76], [3.16, 2.02, 10.02], [1.07, 7.51, 10.1], [3.41, 9.12, 11.28], [1.07, 5.05, 11.17], [3.24, 6.45, 11.34], [1.07, 2.61, 11.41], [1.06, 7.38, 12.6], [3.16, 1.76, 12.7], [1.07, 0.26, 12.96], [3.19, 4.37, 13.07], [1.07, 2.89, 13.84], [3.21, 6.98, 13.98], [1.06, 5.47, 14.31], [3.23, 9.61, 14.57], [1.07, 8.14, 15.08], [3.2, 2.49, 15.28], [1.06, 1.0, 15.63], [3.2, 5.1, 15.79], [1.06, 3.62, 16.35], [3.2, 7.72, 16.55], [1.06, 6.21, 16.9], [3.19, 0.58, 17.13], [1.06, 8.85, 17.65], [3.2, 3.22, 17.85], [1.07, 1.71, 18.21], [3.2, 5.82, 18.4], [1.07, 4.34, 18.94], [3.2, 8.45, 19.16], [1.06, 6.94, 19.49], [3.19, 1.3, 19.7], [1.07, 9.58, 20.27], [3.2, 3.94, 20.44], [1.07, 2.43, 20.78], [3.2, 6.52, 20.96], [1.07, 5.08, 21.53], [3.2, 9.19, 21.79], [7.46, 4.31, 2.21], [5.33, 0.19, 2.46], [7.46, 1.62, 3.02], [5.33, 7.27, 3.22], [7.46, 8.78, 3.56], [5.33, 4.67, 3.73], [7.46, 6.13, 4.3], [5.33, 2.03, 4.49], [7.46, 3.53, 4.84], [5.33, 9.16, 5.06], [7.47, 0.89, 5.58], [5.33, 6.53, 5.79], [7.46, 8.03, 6.15], [5.33, 3.92, 6.35], [7.45, 5.4, 6.88], [5.33, 1.3, 7.0], [7.46, 2.78, 7.44], [5.33, 8.42, 7.65], [7.49, 0.16, 8.14], [5.33, 5.77, 8.37], [7.46, 7.27, 8.72], [5.33, 3.18, 8.94], [7.47, 4.62, 9.47], [5.33, 0.62, 9.49], [7.5, 2.02, 10.02], [5.33, 7.63, 10.15], [7.25, 9.11, 11.29], [5.33, 4.95, 11.12], [7.42, 6.45, 11.33], [5.33, 2.54, 11.42], [5.33, 7.48, 12.55], [7.5, 1.76, 12.7], [5.33, 0.28, 13.26], [7.46, 4.37, 13.07], [5.33, 2.89, 13.85], [7.45, 6.98, 13.98], [5.33, 5.48, 14.27], [7.43, 9.61, 14.57], [5.33, 8.13, 15.06], [7.46, 2.49, 15.28], [5.33, 1.02, 15.72], [7.46, 5.1, 15.79], [5.33, 3.63, 16.35], [7.46, 7.72, 16.55], [5.33, 6.22, 16.89], [7.47, 0.58, 17.13], [5.33, 8.84, 17.64], [7.46, 3.22, 17.85], [5.33, 1.71, 18.24], [7.46, 5.82, 18.4], [5.33, 4.34, 18.94], [7.46, 8.45, 19.15], [5.33, 6.95, 19.48], [7.46, 1.3, 19.7], [5.33, 9.57, 20.27], [7.46, 3.94, 20.44], [5.33, 2.43, 20.78], [7.46, 6.52, 20.96], [5.33, 5.08, 21.53], [7.46, 9.19, 21.79], [1.07, 9.32, 11.3]]}, "run_times": ["search for forms and paths on the learned potential PET-MAD, 28 runs (95 to 145 atoms): 2 to 1,658 s each on 8 vCPUs (AMD EPYC, Intel Xeon).", "search for forms and paths on the learned potential PET-MAD, 2 runs (143 to 145 atoms): 3,000 to 8,381 s each on 16 vCPUs (AMD EPYC, Intel Xeon).", "force constants on the learned potential PET-MAD, from which DFT's optimiser starts, 17 runs (143 to 145 atoms): 37 to 215 s each on 8 vCPUs (AMD EPYC, Intel Xeon).", "r²SCAN relaxations of forms, paths and saddles in the DFT code, 26 runs (143 to 145 atoms): 12 to 248 s each on one H100.", "r²SCAN single point, with a search for lower electronic states, in the DFT code, 21 runs (143 to 145 atoms): 50 to 75 s each on one H100.", "PBEsol stresses of the perfect crystal, for its lattice, in the DFT code (2 atoms): 13 s on 16 vCPUs (AMD EPYC).", "PBEsol single point, with a search for lower electronic states, in the DFT code, 9 runs (143 to 145 atoms): 22 to 32 s each on one H100.", "RPBE stresses of the perfect crystal, for its lattice, in the DFT code (2 atoms): 13 s on 16 vCPUs (AMD EPYC).", "RPBE single point, with a search for lower electronic states, in the DFT code, 9 runs (143 to 145 atoms): 24 to 39 s each on one H100.", "r²SCAN single point, with a search for lower electronic states, in the DFT code (144 atoms): 60 s on one H200.", "PBEsol single point, with a search for lower electronic states, in the DFT code (144 atoms): 22 s on one H200.", "RPBE single point, with a search for lower electronic states, in the DFT code (144 atoms): 25 s on one H200.", "r²SCAN relaxations of forms, paths and saddles in the DFT code, 9 runs (95 to 97 atoms): 192 to 871 s each on 8 vCPUs (AMD EPYC, AMD EPYC 9755, Intel Xeon 6975P-C).", "r²SCAN single point, with a search for lower electronic states, in the DFT code, 8 runs (95 to 97 atoms): 652 to 1,571 s each on 8 vCPUs (AMD EPYC, AMD EPYC 9755).", "PBEsol single point, with a search for lower electronic states, in the DFT code, 7 runs (95 to 97 atoms): 238 to 541 s each on 8 vCPUs (AMD EPYC, AMD EPYC 9755, Intel Xeon 6975P-C).", "RPBE single point, with a search for lower electronic states, in the DFT code, 7 runs (95 to 97 atoms): 251 to 551 s each on 8 vCPUs (AMD EPYC, AMD EPYC 9755, Intel Xeon)."]}